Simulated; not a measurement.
{"formula": "CaCu4Si3", "space_group": "P4/mmm", "property": "plasma frequency and Fermi velocity", "method": {"name": "r²SCAN", "program": "The DFT code and BoltzTraP2 26.3.1", "known_error": "In our tests on 28 metals, its plasma frequencies missed the measured ones by 13% in the median and were mostly too high, most of all in the magnets Fe and FeSn, at 1.7 and 2.6 times the measured."}, "notes": ["BoltzTraP2 interpolated the bands from 2601 irreducible k-points. The sums over the Fermi surface are at 300 K, without spin–orbit coupling. The plasma frequency is Drude's, unscreened. All electrons are taken to have one mean free path λ, which isn't calculated. Correlations that make electrons heavier are left out."], "values": {"plasma_frequency_eV": 6.06, "rms_fermi_velocity_1e5_m_per_s": 7.91, "resistivity_times_mean_free_path_1e-16_ohm_m2": 10.9, "lowest_plasma_frequency_eV": 5.48, "highest_plasma_frequency_eV": 6.34, "resistivity_times_mean_free_path_along_best_axis_1e-16_ohm_m2": 10.3, "resistivity_times_mean_free_path_along_worst_axis_1e-16_ohm_m2": 12.5}, "structure": {"cell": {"a": 4.014, "c": 7.514}, "sites": [["Ca", "1a", 0, 0, 0], ["Cu", "4i", 0, 0.5, 0.3257], ["Si", "1b", 0, 0, 0.5], ["Si", "2h", 0.5, 0.5, 0.156]], "relaxed_in": "r²SCAN", "starting_structure": "a calculated one from the Alexandria database"}, "ground_state": {"method": "r²SCAN", "program": "dft", "energy_above_hull_meV_per_atom": 60, "magnetic_order": "none"}, "notes_on_the_results": {"notes": ["The plasma frequency is 6.34 eV in the ab plane and 5.48 along c, with a root mean square of 6.06. On their own k-mesh, these sums have 0.34 states per eV and atom at the Fermi level.", "The resistivity times λ is 10.3 × 10⁻¹⁶ Ω m² in the ab plane and 12.5 along c, with a harmonic mean of 10.9."]}, "run_times": {"this_property": ["r²SCAN single point with band energies, 2 runs (8 atoms, 384 k-points): 16 s (bands at 72 k-points) and 16 s (bands at 168 k-points) on 4 vCPUs (AMD EPYC).", "r²SCAN single point with band energies, 8 runs (8 atoms, 384 k-points): from 6 s (bands at 320 k-points) to 15 s (bands at 1,300 k-points) on 16 vCPUs (AMD EPYC), summing to 84 s.", "BoltzTraP2, band interpolation and Boltzmann transport, 5 runs (8 atoms, 5 bands): from 8 s (72 irreducible k-points) to 43 s (2,601 irreducible k-points) on 4 vCPUs (AMD EPYC), summing to 84 s.", "Together these used 30 vCPU-minutes."]}}